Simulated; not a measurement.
{"formula": "BaTmAuTe3", "space_group": "Cmcm", "property": "refractive index and optical absorption", "method": {"name": "r²SCAN+rVV10 by independent particles, moved to HSE06's gap, without excitons, local fields, phonons or spin–orbit coupling", "program": "our DFT code", "known_error": "We have no test with 4f electrons held in the core, and in our tests on 54 other crystals with direct gaps over 1.2 eV, it missed the refractive index measured below the gap by 3% on average."}, "notes": ["If p, d or f levels of Au and Te form a band edge, spin–orbit coupling mixes them, which can brighten a weak or forbidden transition, though not one that parity forbids, and can shrink the spread between polarisations. The 4f electrons of Tm are held in the core, so every transition from or to them is missing, and the real crystal can absorb light below these onsets.", "The onsets share the error of HSE06's gap. In our tests on six semiconductors with 4f electrons in the core, HSE06's gap was narrower than the measured one, mostly an edge of absorption, by 0.35 eV on average and by up to 0.6.", "Coordinates of k are in the reciprocal axes of the conventional cell.", "The remaining notes are on the crystal's structure and ground state.", "Tm is calculated as trivalent, with its 4f electrons held in the core, so their moment and levels are left out. Its PAW file is pslibrary's, regenerated with an added f projector that was set by agreement with VASP.", "Tm's empty 4f level may really lie below the conduction band, and narrow the gap.", "Without spin–orbit coupling, a narrow gap in r²SCAN+rVV10 of a compound of Sb, Te, Hg or Tl can be too wide as well as too narrow.", "With spin–orbit coupling a gap in r²SCAN+rVV10 is usually too narrow, so it needn't be nearer the real one than the gap without.", "The ground state's values with spin–orbit coupling are our DFT code's without it, plus the changes that VASP finds in r²SCAN, since our DFT code can't add it with our PAW files that hold 4f electrons in the core."], "caution": "Some of these results are doubtful; see the notes after them.", "structure": {"cell": {"a": 4.424, "b": 14.883, "c": 11.32}, "sites": [["Ba", "4c", 0, 0.2413, 0.25], ["Tm", "4a", 0, 0, 0], ["Au", "4c", 0, 0.5372, 0.25], ["Te", "4c", 0, 0.9221, 0.25], ["Te", "8f", 0, 0.3613, 0.5475]], "relaxed_in": "r²SCAN+rVV10", "starting_structure": "a calculated one from the Alexandria database"}, "values": {"refractive_index_at_long_wavelengths": 2.98, "electronic_permittivity": 8.86, "refractive_index_at_589_nm": 3.43, "refractive_index_at_589_nm_by_polarisation": {"along a": 3.38, "along b": 3.4, "along c": 3.53}, "birefringence_at_long_wavelengths": 0.106, "birefringence_at_589_nm": 0.149, "abbe_number": null, "onset_of_direct_absorption_at_1_per_μm_eV": 1.86, "onset_above_band_gap_eV": 0.7, "onset_of_direct_absorption_at_10_per_μm_eV": 2.86, "direct_absorption_at_589_nm_per_μm": 3.7, "efficiency_of_an_ideal_solar_cell_0.5_μm_thick_by_direct_absorption_percent": 18.3}, "ground_state": {"method": "r²SCAN+rVV10", "program": "our DFT code", "energy_above_hull_meV_per_atom": 1, "magnetic_order_without_4f_moments": "none"}, "notes_on_the_results": {"notes": ["Every transition is moved up by 0.35 eV, which makes the least direct gap 1.46 eV, as in HSE06. The band gap in HSE06 is 1.17 eV, and without phonons nothing is absorbed between the two.", "The transition across r²SCAN+rVV10's least direct gap, at a point near k = (0, 0.5, 0), is weak: its Kane energy 2|p|²/m is 0.21 eV, as a mean over polarisations (0.63 along a, 0.00 along b and 0.00 along c). The first transition at that point whose mean Kane energy is 1 eV or more lies 1.07 eV higher.", "Direct absorption that is under 1 per μm, but can still matter in a thick piece, begins at the least direct gap of 1.46 eV.", "Some polarisation reaches 1 per μm at 1.47 eV, and at 2.10 eV all of them do, a spread of 0.63 eV. By axis, it is first reached at 1.47 eV along a, 1.96 eV along b and 2.10 eV along c. In between, the strongest absorption falls back to 1.6 per μm, at 1.78 eV.", "Up to 8 eV, the mean ε₂, smoothed by 0.1 eV, has a peak of 18 at 3.5 eV.", "Light of 589 nm lies above the direct gap, so the index there is the real part of a complex one, which we haven't tested and which can change fast with the wavelength. The mean index rises by 0.2611 from 656 to 486 nm, for an Abbe number of 9.3, which doesn't count, since the crystal absorbs at or near those wavelengths.", "Sunlight (AM1.5G) offers 41.6 mA/cm² above the band gap of 1.17 eV, of which a film 500 nm thick on a mirror, with no reflection at its front, absorbs 23.3 by direct transitions. With only the radiative loss of a perfect absorber with that gap, a film's efficiency would be 18.3%.", "Spin–orbit coupling, which is left out, narrows the least direct gap by an estimated 0.17 eV, and may move the onsets by as much. The absorption at 589 nm could then be much stronger.", "The remaining notes are on the crystal's structure and ground state.", "The ground state's band edges weren't searched for again with spin–orbit coupling, so its gap with that may be too wide."]}, "run_times": {"this_property": ["Our DFT code, HSE06 single point with band energies (12 atoms, 48 k-points, bands at 1 k-point): 2.8 min on 16 vCPUs (Intel Xeon).", "Our DFT code, r²SCAN+rVV10 single point with independent-particle optics (12 atoms, 96 k-points, 174 bands, k·p interpolation between the k-points): 3.1 min on 4 vCPUs (Intel Xeon).", "Our DFT code, r²SCAN+rVV10 single point with independent-particle optics (12 atoms, 96 k-points, 1 k-point for the optics, 40 empty bands): 61 s on 4 vCPUs (Intel Xeon).", "Together these used 61 vCPU-minutes."]}}